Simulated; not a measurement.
{"property": "migration barrier, by several methods", "host": "MgO", "host_structure": "rock-salt", "defect": "interstitial P", "charge": 3, "unpaired_electrons": 0, "definition": "The highest point of the lowest path that was found on which the guest can travel without end in at least one direction, counted from the defect's lowest form (a form is a relaxed local minimum), at a fixed charge and spin. As for diffusion in equilibrium, the path needn't pass through that form, though a guest that starts there has to get out of it first. The guest may take a host atom's site while that atom stays beside it (within 3.3 Å for the lowest form, unless the path has a lower one, and about 4.7 Å on the way, or 0.3 Å more in the larger cell). It leaves out the energy to form the defect, and any trapping at others. That path is r²SCAN's, for travel in all three dimensions. A rough first look in r²SCAN tried the charges +5, +3, +1 and −1. This one was taken as the lowest of those over part of the gap. It needn't be the stable one at a given Fermi level.", "in_every_method": "The structures are r²SCAN's, in fixed supercells on the host's r²SCAN lattice, and the other methods' values are at those. A method shares the doubts of those that it builds on. There is no zero-point, thermal or spin–orbit term, and the two functionals have no added dispersion term. The values are for supercells with no spin polarisation, and a state with opposite moments on two parts of the defect can be lower. A charged cell has a uniform background, and no correction, which would nearly cancel in a barrier.", "check_against_measurements": "The only measured barriers of interstitials in oxides were of H, Li and He in TiO₂, SnO₂ and In₂O₃. The methods agreed far better with each other than with those. The search can miss a lower form or path, which no later method would mend, and a measured barrier can include trapping or be along a harder direction.", "methods": [{"method": "r²SCAN", "program": "dft", "how": "Plane-wave PAW DFT, on the host's r²SCAN lattice, with the supercell fixed and all atoms free. Forms were relaxed from many starts and joined by climbing-image elastic bands, in r²SCAN at 420 eV, in 128 sites with one mean-value k-point. The search then went on from its low forms and hops in 250 sites with the Γ point. In all it took 71 relaxations and 37 bands in r²SCAN. r²SCAN's barrier is from single points on the deciding structures, at 520 eV with one mean-value k-point. Those runs were made earlier, and aren't among the times below.", "known_error": "It missed 5 measured barriers in oxides by 0.42 eV on average (at worst 1.16 too low).", "barrier_eV": 1.87}, {"method": "HSE06", "program": "dft", "how": "r²SCAN's value, plus the change from r²SCAN to HSE06 in self-consistent single points, in 128 sites at 520 eV with one mean-value k-point.", "known_error": "It missed 5 measured barriers in oxides by 0.44 eV on average (at worst 1.17 too low).", "barrier_eV": 1.85}, {"method": "RPA+ on r²SCAN's orbitals", "program": "dft", "how": "r²SCAN's value, plus the change from r²SCAN to exact exchange with random-phase correlation and a local short-range correction, evaluated once on r²SCAN's orbitals. That is for the whole cell of 128 sites at 500 eV, without the cores' correlation, at the one k-point (½, ½, 0).", "known_error": "It missed 5 measured barriers in oxides by 0.47 eV on average (at worst 1.16 too low). Another k-point moved its change by up to 0.24 eV in a test with a small gap, and by 0.03 or less in four others.", "barrier_eV": 1.97, "each_run_with_its_scf": ["40.9 minutes on 32 vCPUs, with 30 GiB", "36.9 minutes on 32 vCPUs, with 30 GiB"]}, {"method": "RPA+ on HSE06's orbitals", "program": "dft", "how": "HSE06's value, plus the change from HSE06 to exact exchange with random-phase correlation and a local short-range correction, evaluated once on HSE06's orbitals. That is for the whole cell of 128 sites at 500 eV, without the cores' correlation, at the one k-point (½, ½, 0).", "known_error": "It missed 5 measured barriers in oxides by 0.47 eV on average (at worst 1.16 too low). Other k-points moved its change by up to 0.05 eV in five hops in Si and Ge.", "barrier_eV": 1.97, "each_run_with_its_scf": ["55.1 minutes on 60 vCPUs, with 44 GiB", "52.8 minutes on 60 vCPUs, with 44 GiB"]}, {"method": "CCSD(T) embedded in RPA+", "program": "dft", "how": "The value in RPA+ on HSE06's orbitals, plus the change when coupled cluster with singles, doubles and perturbative triples replaces it for 82 electrons on and around 1 P, 7 O and 3 Mg, in the same cell and at the same k-point. It keeps about 8 to 11 virtual natural orbitals for each occupied one, with an MP2 correction for more. The rest of the crystal stays in RPA+.", "known_error": "It missed 5 measured barriers in oxides by 0.46 eV on average (at worst 1.13 too low). A larger region or more virtual orbitals moved it by up to 0.03 eV in five simple closed-shell hops.", "barrier_eV": 1.94, "each_run_with_its_scf_and_rpa": ["149.2 minutes on 60 vCPUs, with 50 GiB", "155.6 minutes on 60 vCPUs, with 50 GiB"]}], "warnings_in_those_runs": {"correlation_precision": "With these settings, the correlated method runs partly below double precision."}, "structures": {"about": "r²SCAN's places in the smaller cell, in Å, of the atoms near the change, at the minimum and then at the saddle, where like atoms are paired by nearness. The saddle needn't lie beside the minimum, so the arrows needn't show a single hop, and an atom's periodic image may be nearer to the guest than the place that is shown. A star marks CCSD(T)'s region.", "unit_cell_ang": [[4.204, 0.0, 0.0], [0.0, 4.204, 0.0], [0.0, 0.0, 4.204]], "supercell_ang": [[0.0, 8.409, 8.409], [8.409, 0.0, 8.409], [8.409, 8.409, 0.0]], "atoms": ["P* 0.00 0.00 0.00 → -0.97 -0.31 -0.31", "O* -1.58 0.25 0.25 → -1.19 0.78 0.79", "Mg* 1.26 1.26 1.25 → 0.80 0.79 0.79", "O* 0.25 0.25 -1.58 → 0.11 0.36 -1.36", "O* 0.25 -1.58 0.25 → 0.11 -1.36 0.36", "O* 2.74 0.45 0.45 → 2.61 0.45 0.45", "O* 0.45 2.74 0.45 → 0.53 2.68 0.46", "O* 0.45 0.45 2.74 → 0.53 0.46 2.68", "Mg* -1.64 2.66 0.44 → -1.64 2.70 0.49", "Mg* -1.64 0.44 2.66 → -1.64 0.49 2.70", "O* 2.46 2.46 2.45 → 2.56 2.55 2.55", "Mg -1.83 -1.83 0.43 → -1.95 -2.07 0.69", "Mg -1.83 0.43 -1.83 → -1.95 0.69 -2.07", "O -1.70 -1.70 -1.70 → -1.60 -1.83 -1.83", "Mg -3.84 0.44 0.44 → -3.85 0.44 0.44", "Mg 2.76 2.76 0.33 → 2.61 2.63 0.44", "Mg 2.76 0.32 2.76 → 2.61 0.44 2.64", "Mg 0.33 2.76 2.76 → 0.45 2.64 2.64", "Mg 0.43 -1.83 -1.83 → 0.47 -1.83 -1.83", "O -1.65 2.53 2.53 → -1.64 2.59 2.59", "O -3.78 -1.65 0.44 → -3.80 -1.67 0.45", "O -3.78 0.44 -1.65 → -3.80 0.45 -1.67", "O -1.64 -1.64 2.51 → -1.67 -1.66 2.58", "O -1.64 2.51 -1.64 → -1.67 2.58 -1.66", "Mg 0.44 2.66 -1.64 → 0.43 2.65 -1.63", "Mg 0.44 -1.64 2.66 → 0.43 -1.63 2.65", "Mg 2.66 0.44 -1.64 → 2.65 0.45 -1.65", "Mg 2.66 -1.64 0.44 → 2.65 -1.65 0.45", "O -3.72 0.44 2.52 → -3.73 0.45 2.53", "O -3.72 2.52 0.44 → -3.73 2.53 0.45"]}, "run_times": ["r²SCAN single point, in the DFT code, 2 runs (129 atoms): 12 to 16 s each on 16 vCPUs (AMD EPYC).", "HSE06 single point, in the DFT code, 2 runs (129 atoms): 54 to 64 s each on 16 vCPUs (AMD EPYC).", "RPA+ single point on r²SCAN's orbitals, in the DFT code, 2 runs (129 atoms): 2,216 to 2,452 s each on 32 vCPUs (AMD EPYC).", "RPA+ single point on HSE06's orbitals, in the DFT code, 2 runs (129 atoms): 3,171 to 3,309 s each on 60 vCPUs (Intel Xeon).", "CCSD(T) within RPA+ single point on HSE06's orbitals, in the DFT code, 2 runs (129 atoms): 8,954 to 9,336 s each on 60 vCPUs (Intel Xeon)."]}